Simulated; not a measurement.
{"material": "TaB₂ on GaAs(001)", "family": "semiconductors under one contact", "design": {"semiconductor": "GaAs", "face": "(001)", "contact": "TaB2"}, "name": "TaB₂ on GaAs(001)", "semiconductor": "GaAs", "semiconductor_face": "(001)", "contact": "TaB2", "contact_structure": "AlB₂ type", "contact_space_group": "P6/mmm", "spin": "none, so any magnetic order is left out", "terminating_element": null, "segregated_element": null, "method": "Periodic cells of alternating semiconductor and contact, each with two interfaces and its own orientation of the contact, which takes the strain. The learned potential PET-MAD chose each cell's endings and arrangement. Our DFT code then relaxed all but the semiconductor's middle in r²SCAN (PAW, 480 eV). A barrier joins r²SCAN's Fermi level to the bulk's HSE06 band edges through the electrostatic potential in that middle, with spin–orbit coupling in the valence edge. It and the interface energy are means of the cell's two interfaces. The interface energy is against the bulk semiconductor and the strained contact, whose strain energy is the learned potential's, at the chemical potentials given, which are in the middle of any range that is left free, and against the pure element for any added atoms. That with no reservoir has each cell at the potentials that favour it least, of those that the two crystals allow. A relaxation has settled once its forces are under 0.12 eV/Å and the next step promises under 0.03 eV, or once they are under 0.35 eV/Å and two steps have gained under 0.03 eV.", "check_against_measurements": {"summary": "The calculated electron barriers were compared with 84 published values, for cleanly laid metals and a few silicides on 16 semiconductors, and their difference between two semiconductors under one contact was 0.42 eV off (root mean square), or 0.38 eV without two partly finished cases. Diamond, SiC, GaN and ZnO were then set aside, as their barriers had been 0.6 to 1.2 eV off in separate checks of changing the contact, and on the other eleven it was 0.30 eV off, against 0.58 eV for predicting none, with barriers that were 0.16 eV too low on average, and nearly 0.4 eV on ZnS, ZnTe and CdTe. The difference between two contacts on one III–V crystal was worse than predicting none, and so was that between two nitrides or other such compounds on Si or Ge. On Ge, counting a later comparison, six of the seven contacts that were calculated under 0.35 eV measure 0.49 to 0.60. The ordered alloys, InAs, GaSb, AlSb, AlP, BP, BAs, BeTe, CdSe, the polar faces of CdS, compound contacts on any of these but Si and Ge, hole barriers, interface energies and the effect of changing the face are unchecked.", "properties": {"electron barrier": {"bar": "missed, with an error in a change of 0.42 eV, against a bar of 0.40 and 1.50 for predicting no change, once two partly finished cases are counted", "least_change_taken_as_resolved": "0.45 eV"}}, "failed": {"a barrier's change between two contacts on one III–V crystal": "an error in a change of 0.22 eV, against a bar of 0.40 and 0.17 for predicting no change", "a barrier's change between two nitrides or other such compounds on Si or Ge": "an error in a change of 0.36 eV, against a bar of 0.40 and 0.26 for predicting no change"}}, "notes": ["arsenic's chemical potential is against its layers as r²SCAN relaxed them, which lie much further apart than in grey arsenic", "every interface is clean and at 0 K; the search lets the outer 3 to 4 Å of each crystal mix, which for a reactive metal can take up most or all of the contact, as that may be only 11 Å thick", "the search is short and can miss the lowest arrangement, and the barriers have no image lowering or band bending", "the k-mesh is shifted to leave out the zone's centre, so states at a band's very edge aren't sampled; a negative barrier means that the Fermi level lies in the band, and its size is rough", "VASP supplied the band edges' small steps from the k-mesh to the true extrema, and the spin–orbit shift"], "caution": "Some of these results are doubtful; see the notes after them.", "electron_barrier_eV": 0.56, "hole_barrier_eV": 0.67, "hse06_band_gap_eV": 1.23, "interface_energy_J_per_m2": 1.36, "interface_energy_with_no_reservoir_J_per_m2": 2.44, "values_are": "means over the cells", "cells_without_a_result": 0, "barrier_standard_error_eV": 0.18, "barrier_standard_error_is": "from these cells' scatter", "chemical_potentials_against_the_elements_eV": {"Ga": -0.45, "As": -0.45, "Ta": -1.02, "B": -0.51}, "cells": [{"contact_face": "(10-10)", "contact_strains_percent": [2.6, -4.1], "area_angstrom2": 80.4, "formula": "As46B80Ga41Ta48", "electron_barrier_eV": 0.8, "hole_barrier_eV": 0.43, "interface_energy_J_per_m2": 1.28, "k_mesh": [4, 4, 1], "largest_force_eV_per_angstrom": 0.109, "relaxation_settled": true, "thickest_mixed_layer_angstrom": 0.0, "contact_atoms": 128, "contact_atoms_over_3.6_angstrom_from_the_semiconductors": 96, "structure_from_the_learned_potential": {"lattice_angstrom": [[4.01, 8.019, 0.0], [-8.019, 4.01, 0.0], [3.501, -1.489, 39.735]], "species": ["Ta", "Ta", "Ta", "Ta", "Ta", "Ta", "Ta", "Ta", "B", "B", "B", "B", "B", "B", "B", "B", "B", "B", "B", "B", "B", "B", "B", "B", "Ta", "Ta", "Ta", "Ta", "Ta", "Ta", "Ta", "Ta", "As", "As", "As", "As", "As", "As", "Ga", "Ga", "Ga", "Ga", "Ga", "As", "As", "As", "As", "As", "Ga", "Ga", "Ga", "Ga", "Ga", "As", "As", "As", "As", "As", "Ga", "Ga", "Ga", "Ga", "Ga", "As", "As", "As", "As", "As", "Ga", "Ga", "Ga", "Ga", "Ga", "As", "As", "As", "As", "As", "Ga", "Ga", "Ga", "Ga", "Ga", "As", "As", "As", "As", "As", "Ga", "Ga", "Ga", "Ga", "Ga", "As", "As", "As", "As", "As", "Ga", "Ga", "Ga", "Ga", "Ga", "As", "As", "As", "As", "As", "Ga", "Ga", "Ga", "Ga", "Ga", "As", "As", "As", "Ga", "As", "As", "Ta", "Ta", "Ta", "Ta", "Ta", "Ta", "Ta", "Ta", "B", "B", "B", "B", "B", "B", "B", "B", "B", "B", "B", "B", "B", "B", "B", "B", "Ta", "Ta", "Ta", "Ta", "Ta", "Ta", "Ta", "Ta", "B", "B", "B", "B", "B", "B", "B", "B", "B", "B", "B", "B", "B", "B", "B", "B", "Ta", "Ta", "Ta", "Ta", "Ta", "Ta", "Ta", "Ta", "B", "B", "B", "B", "B", "B", "B", "B", "B", "B", "B", "B", "B", "B", "B", "B", "Ta", "Ta", "Ta", "Ta", "Ta", "Ta", "Ta", "Ta", "B", "B", "B", "B", "B", "B", "B", "B", "B", "B", "B", "B", "B", "B", "B", "B"], "cartesian_positions_angstrom": [[0.508, 8.516, -15.813], [-4.516, 3.496, -15.814], [-0.5, 1.497, -15.808], [-3.508, 10.516, -15.808], [1.504, 5.508, -15.804], [-1.502, 4.505, -15.806], [-2.507, 7.508, -15.805], [-5.513, 6.504, -15.804], [-1.508, 9.508, -14.917], [-2.5, 2.506, -14.916], [0.502, 3.498, -14.906], [-4.51, 8.516, -14.906], [-0.496, 6.522, -14.899], [-3.512, 5.491, -14.899], [-6.528, 4.494, -14.89], [2.52, 7.52, -14.889], [0.002, 10.018, -14.07], [-1.006, 3.022, -14.042], [-3.001, 8.994, -14.043], [-4.007, 12.023, -13.998], [1.032, 7.028, -13.975], [-5.039, 4.987, -13.976], [-2.003, 6.007, -13.973], [2.006, 4.004, -13.948], [0.016, 5.042, -13.197], [-4.024, 6.973, -13.197], [-1.998, 10.971, -13.191], [-2.007, 1.044, -13.19], [-5.014, 10.001, -13.162], [1.007, 2.015, -13.162], [-0.944, 8.03, -13.14], [-3.061, 3.988, -13.14], [-4.005, 12.022, -11.682], [-3.102, 8.904, -11.669], [-0.902, 3.112, -11.669], [0.005, 10.021, -11.459], [-0.268, 6.518, -11.089], [-3.742, 5.499, -11.088], [-6.051, 6.039, -10.436], [2.047, 5.98, -10.441], [-1.881, 9.948, -9.712], [-2.124, 2.07, -9.708], [-2.005, 6.009, -9.567], [2.004, 4.007, -8.79], [-6.065, 4.108, -8.638], [2.057, 7.909, -8.639], [-1.992, 8.018, -8.263], [-2.016, 4.0, -8.261], [-8.019, 4.006, -7.148], [-4.148, 8.055, -7.123], [0.139, 3.967, -7.122], [-4.132, 4.032, -7.052], [0.123, 7.991, -7.055], [-4.009, 2.001, -5.666], [-4.047, 6.051, -5.675], [-4.038, 10.042, -5.685], [0.028, 1.98, -5.685], [0.038, 5.973, -5.675], [2.005, 6.015, -4.253], [-2.005, 2.005, -4.253], [-2.005, 6.015, -4.253], [-2.005, 10.024, -4.253], [-6.015, 6.015, -4.253], [2.005, 8.019, -2.835], [-2.005, 4.01, -2.835], [-2.005, 8.019, -2.835], [-6.015, 4.01, -2.835], [2.005, 4.01, -2.835], [-4.01, 8.019, -1.418], [4.01, 8.019, -1.418], [0.0, 4.01, -1.418], [0.0, 8.019, -1.418], [-4.01, 4.01, -1.418], [-4.01, 10.024, 0.0], [0.0, 2.005, 0.0], [0.0, 6.015, 0.0], [-4.01, 2.005, 0.0], [-4.01, 6.015, 0.0], [-2.005, 6.015, 1.418], [-2.005, 10.024, 1.418], [-6.015, 6.015, 1.418], [2.005, 6.015, 1.418], [-2.005, 2.005, 1.418], [-2.005, 8.019, 2.835], [-6.015, 4.01, 2.835], [2.005, 4.01, 2.835], [2.005, 8.019, 2.835], [-2.005, 4.01, 2.835], [0.0, 4.01, 4.253], [0.0, 8.019, 4.253], [-4.01, 4.01, 4.253], [-4.01, 8.019, 4.253], [0.0, 0.0, 4.253], [0.046, 6.054, 5.677], [-4.011, 1.972, 5.688], [-4.009, 6.014, 5.658], [-4.01, 10.055, 5.688], [-0.047, 1.965, 5.676], [-6.041, 5.916, 7.034], [-1.978, 6.119, 7.038], [-2.006, 10.024, 7.107], [-2.035, 1.851, 7.159], [2.033, 6.174, 7.159], [-2.009, 4.021, 8.269], [-6.015, 8.009, 8.268], [-6.089, 3.959, 8.598], [-1.929, 8.073, 8.607], [2.01, 8.021, 8.865], [-0.004, 4.01, 9.572], [-4.089, 7.889, 9.716], [-3.935, 4.144, 9.718], [-7.907, 3.966, 10.44], [-0.091, 8.062, 10.442], [-0.495, 5.735, 11.118], [0.49, 2.286, 11.122], [-4.011, 6.016, 11.481], [-2.008, 10.022, 11.615], [-5.066, 9.135, 11.674], [-2.956, 2.9, 11.678], [-6.004, 6.983, 13.156], [-2.019, 5.054, 13.156], [-0.005, 9.026, 13.183], [-4.009, 11.033, 13.186], [0.985, 6.013, 13.212], [-3.048, 8.002, 13.215], [-4.978, 4.032, 13.215], [-0.989, 2.017, 13.217], [2.002, 8.023, 13.963], [-2.008, 10.027, 13.97], [-0.002, 4.013, 13.996], [-1.016, 7.035, 14.0], [-7.01, 5.001, 14.001], [-3.003, 3.022, 14.065], [-5.023, 9.015, 14.065], [-4.013, 6.018, 14.1], [-3.522, 9.525, 14.912], [-4.507, 2.511, 14.913], [1.5, 4.504, 14.917], [-1.51, 3.523, 14.919], [0.496, 7.527, 14.927], [-0.505, 0.499, 14.928], [-5.516, 5.514, 14.936], [-2.512, 6.52, 14.937], [-1.517, 8.533, 15.816], [-6.513, 3.503, 15.817], [0.497, 2.505, 15.817], [-0.508, 5.522, 15.817], [-2.509, 1.51, 15.835], [2.498, 6.516, 15.836], [-3.511, 4.513, 15.849], [-4.52, 7.524, 15.85], [0.494, 7.526, 16.731], [1.493, 4.515, 16.736], [-3.514, 9.529, 16.735], [-2.505, 6.524, 16.743], [-1.503, 3.513, 16.736], [-0.505, 0.501, 16.731], [-5.524, 5.513, 16.743], [-4.515, 2.507, 16.735], [-1.008, 7.025, 17.636], [-0.005, 4.014, 17.635], [-5.021, 9.03, 17.641], [-4.015, 6.019, 17.646], [-3.009, 3.007, 17.64], [2.0, 8.024, 17.639], [-7.022, 5.012, 17.636], [-2.01, 10.028, 17.636], [-2.009, 5.017, 18.53], [-1.005, 2.009, 18.529], [-6.022, 7.022, 18.53], [-5.017, 4.013, 18.53], [-0.006, 9.026, 18.528], [0.994, 6.02, 18.529], [-4.015, 11.031, 18.528], [-3.014, 8.026, 18.53], [-1.008, 7.023, 19.43], [-0.006, 4.015, 19.429], [-5.019, 9.027, 19.429], [-4.015, 6.02, 19.431], [-3.012, 3.012, 19.429], [1.999, 8.024, 19.428], [-7.022, 5.016, 19.429], [-2.01, 10.029, 19.429], [-2.511, 6.521, 20.328], [-1.509, 3.514, 20.327], [1.497, 4.516, 20.328], [-5.519, 5.519, 20.327], [-4.516, 2.51, 20.327], [0.494, 7.523, 20.326], [-0.506, 0.506, 20.325], [-3.513, 9.529, 20.327], [-3.515, 4.516, 21.221], [-2.514, 1.51, 21.219], [0.492, 2.513, 21.222], [-6.521, 3.513, 21.22], [-1.51, 8.527, 21.222], [-0.508, 5.518, 21.224], [2.501, 6.519, 21.22], [-4.517, 7.526, 21.222], [-2.512, 6.522, 22.12], [-1.512, 3.516, 22.12], [1.497, 4.517, 22.118], [-5.518, 5.521, 22.117], [-4.517, 2.512, 22.119], [0.493, 7.522, 22.117], [-0.507, 0.507, 22.115], [-3.513, 9.527, 22.12], [-4.011, 6.022, 23.019], [-3.015, 3.013, 23.022], [-0.009, 4.013, 23.024], [-7.02, 5.02, 23.01], [-2.009, 10.031, 23.024], [-1.014, 7.021, 23.02], [1.995, 8.023, 23.01], [-5.016, 9.03, 23.023]]}, "structure_relaxed_in_r2scan": {"lattice_angstrom": [[4.01, 8.019, 0.0], [-8.019, 4.01, 0.0], [3.5, -1.493, 39.806]], "species": ["Ta", "Ta", "Ta", "Ta", "Ta", "Ta", "Ta", "Ta", "B", "B", "B", "B", "B", "B", "B", "B", "B", "B", "B", "B", "B", "B", "B", "B", "Ta", "Ta", "Ta", "Ta", "Ta", "Ta", "Ta", "Ta", "As", "As", "As", "As", "As", "As", "Ga", "Ga", "Ga", "Ga", "Ga", "As", "As", "As", "As", "As", "Ga", "Ga", "Ga", "Ga", "Ga", "As", "As", "As", "As", "As", "Ga", "Ga", "Ga", "Ga", "Ga", "As", "As", "As", "As", "As", "Ga", "Ga", "Ga", "Ga", "Ga", "As", "As", "As", "As", "As", "Ga", "Ga", "Ga", "Ga", "Ga", "As", "As", "As", "As", "As", "Ga", "Ga", "Ga", "Ga", "Ga", "As", "As", "As", "As", "As", "Ga", "Ga", "Ga", "Ga", "Ga", "As", "As", "As", "As", "As", "Ga", "Ga", "Ga", "Ga", "Ga", "As", "As", "As", "Ga", "As", "As", "Ta", "Ta", "Ta", "Ta", "Ta", "Ta", "Ta", "Ta", "B", "B", "B", "B", "B", "B", "B", "B", "B", "B", "B", "B", "B", "B", "B", "B", "Ta", "Ta", "Ta", "Ta", "Ta", "Ta", "Ta", "Ta", "B", "B", "B", "B", "B", "B", "B", "B", "B", "B", "B", "B", "B", "B", "B", "B", "Ta", "Ta", "Ta", "Ta", "Ta", "Ta", "Ta", "Ta", "B", "B", "B", "B", "B", "B", "B", "B", "B", "B", "B", "B", "B", "B", "B", "B", "Ta", "Ta", "Ta", "Ta", "Ta", "Ta", "Ta", "Ta", "B", "B", "B", "B", "B", "B", "B", "B", "B", "B", "B", "B", "B", "B", "B", "B"], "cartesian_positions_angstrom": [[0.513, 8.518, -15.859], [-4.518, 3.499, -15.862], [-0.488, 1.485, -15.866], [-3.514, 10.531, -15.866], [1.51, 5.521, -15.834], [-1.505, 4.505, -15.851], [-2.504, 7.511, -15.85], [-5.52, 6.496, -15.84], [-1.514, 9.53, -14.935], [-2.493, 2.487, -14.932], [0.517, 3.496, -14.92], [-4.524, 8.523, -14.92], [-0.493, 6.534, -14.898], [-3.515, 5.486, -14.9], [-6.524, 4.486, -14.891], [2.517, 7.531, -14.89], [-0.001, 10.017, -14.094], [-1.003, 3.017, -14.079], [-3.004, 9.002, -14.079], [-4.009, 12.022, -14.021], [1.036, 7.032, -13.961], [-5.043, 4.985, -13.963], [-2.001, 6.008, -13.997], [2.007, 4.003, -13.935], [0.021, 5.041, -13.217], [-4.025, 6.974, -13.218], [-2.017, 10.969, -13.177], [-1.99, 1.05, -13.175], [-4.984, 10.008, -13.169], [0.98, 2.011, -13.173], [-0.948, 8.043, -13.151], [-3.062, 3.976, -13.15], [-4.001, 12.028, -11.585], [-3.111, 8.854, -11.638], [-0.895, 3.162, -11.64], [0.002, 10.018, -11.45], [-0.241, 6.518, -11.079], [-3.765, 5.496, -11.079], [-6.071, 6.019, -10.406], [2.067, 5.998, -10.412], [-1.888, 9.964, -9.701], [-2.115, 2.052, -9.701], [-2.004, 6.009, -9.575], [2.006, 4.006, -8.78], [-6.067, 4.109, -8.599], [2.061, 7.908, -8.599], [-1.992, 8.02, -8.254], [-2.016, 3.998, -8.254], [-8.018, 4.006, -7.115], [-4.147, 8.056, -7.118], [0.139, 3.967, -7.117], [-4.122, 4.036, -7.039], [0.116, 7.986, -7.04], [-4.01, 2.002, -5.661], [-4.042, 6.057, -5.666], [-4.032, 10.037, -5.672], [0.022, 1.986, -5.672], [0.032, 5.967, -5.666], [2.005, 6.015, -4.253], [-2.005, 2.005, -4.253], [-2.005, 6.015, -4.253], [-2.005, 10.024, -4.253], [-6.015, 6.015, -4.253], [2.005, 8.019, -2.835], [-2.005, 4.01, -2.835], [-2.005, 8.019, -2.835], [-6.015, 4.01, -2.835], [2.005, 4.01, -2.835], [-4.01, 8.019, -1.418], [4.01, 8.019, -1.418], [0.0, 4.01, -1.418], [0.0, 8.019, -1.418], [-4.01, 4.01, -1.418], [-4.01, 10.024, 0.0], [0.0, 2.005, 0.0], [0.0, 6.015, 0.0], [-4.01, 2.005, 0.0], [-4.01, 6.015, 0.0], [-2.005, 6.015, 1.418], [-2.005, 10.024, 1.418], [-6.015, 6.015, 1.418], [2.005, 6.015, 1.418], [-2.005, 2.005, 1.418], [-2.005, 8.019, 2.835], [-6.015, 4.01, 2.835], [2.005, 4.01, 2.835], [2.005, 8.019, 2.835], [-2.005, 4.01, 2.835], [0.0, 4.01, 4.253], [0.0, 8.019, 4.253], [-4.01, 4.01, 4.253], [-4.01, 8.019, 4.253], [0.0, 0.0, 4.253], [0.053, 6.049, 5.663], [-4.011, 1.981, 5.669], [-4.008, 6.015, 5.651], [-4.008, 10.047, 5.669], [-0.051, 1.971, 5.663], [-6.046, 5.916, 7.016], [-1.97, 6.119, 7.016], [-2.004, 10.022, 7.073], [-2.038, 1.858, 7.136], [2.04, 6.161, 7.139], [-1.995, 4.032, 8.244], [-6.022, 7.999, 8.253], [-6.086, 3.95, 8.551], [-1.926, 8.081, 8.559], [2.008, 8.019, 8.816], [-0.002, 4.009, 9.601], [-4.083, 7.905, 9.691], [-3.93, 4.134, 9.681], [-7.908, 3.945, 10.36], [-0.098, 8.083, 10.376], [-0.503, 5.791, 11.086], [0.486, 2.225, 11.089], [-4.014, 6.017, 11.466], [-2.015, 10.023, 11.609], [-5.105, 9.143, 11.623], [-2.93, 2.904, 11.623], [-5.986, 6.982, 13.147], [-2.043, 5.053, 13.15], [0.013, 9.042, 13.161], [-4.033, 11.019, 13.168], [0.991, 6.012, 13.207], [-3.07, 8.003, 13.209], [-4.961, 4.035, 13.214], [-1.007, 2.011, 13.212], [1.998, 8.024, 13.949], [-2.01, 10.028, 13.998], [-0.005, 4.013, 13.981], [-1.018, 7.054, 13.961], [-7.013, 4.986, 13.962], [-3.005, 3.026, 14.086], [-5.028, 9.012, 14.081], [-4.015, 6.018, 14.108], [-3.512, 9.535, 14.908], [-4.52, 2.502, 14.909], [1.496, 4.514, 14.909], [-1.507, 3.512, 14.911], [0.488, 7.528, 14.899], [-0.501, 0.5, 14.903], [-5.524, 5.513, 14.925], [-2.507, 6.526, 14.924], [-1.512, 8.529, 15.835], [-6.516, 3.51, 15.835], [0.505, 2.509, 15.827], [-0.515, 5.519, 15.831], [-2.51, 1.495, 15.866], [2.495, 6.532, 15.863], [-3.523, 4.518, 15.881], [-4.511, 7.52, 15.882], [0.492, 7.52, 16.73], [1.492, 4.514, 16.74], [-3.512, 9.533, 16.738], [-2.501, 6.52, 16.745], [-1.503, 3.515, 16.74], [-0.504, 0.508, 16.73], [-5.529, 5.518, 16.743], [-4.52, 2.504, 16.74], [-1.004, 7.02, 17.643], [-0.005, 4.013, 17.639], [-5.02, 9.035, 17.647], [-4.018, 6.018, 17.658], [-3.013, 3.004, 17.648], [1.999, 8.021, 17.649], [-7.026, 5.019, 17.642], [-2.01, 10.027, 17.649], [-2.01, 5.019, 18.557], [-1.01, 2.003, 18.555], [-6.019, 7.019, 18.559], [-5.016, 4.02, 18.543], [0.001, 9.019, 18.542], [0.995, 6.023, 18.558], [-4.018, 11.035, 18.542], [-3.017, 8.021, 18.542], [-1.009, 7.024, 19.444], [-0.006, 4.014, 19.441], [-5.016, 9.028, 19.44], [-4.015, 6.018, 19.444], [-3.014, 3.013, 19.441], [2.0, 8.024, 19.435], [-7.025, 5.016, 19.44], [-2.011, 10.027, 19.444], [-2.514, 6.522, 20.364], [-1.505, 3.512, 20.358], [1.494, 4.517, 20.364], [-5.518, 5.515, 20.368], [-4.518, 2.511, 20.361], [0.492, 7.525, 20.364], [-0.504, 0.504, 20.358], [-3.517, 9.526, 20.362], [-3.512, 4.518, 21.246], [-2.514, 1.508, 21.247], [0.498, 2.512, 21.248], [-6.526, 3.51, 21.25], [-1.508, 8.525, 21.25], [-0.509, 5.519, 21.251], [2.506, 6.52, 21.247], [-4.52, 7.522, 21.249], [-2.515, 6.522, 22.164], [-1.515, 3.514, 22.159], [1.497, 4.517, 22.16], [-5.515, 5.516, 22.162], [-4.516, 2.51, 22.154], [0.494, 7.521, 22.16], [-0.509, 0.507, 22.154], [-3.51, 9.525, 22.161], [-4.006, 6.026, 23.07], [-3.013, 3.008, 23.068], [-0.01, 4.012, 23.072], [-7.016, 5.019, 23.061], [-2.012, 10.03, 23.069], [-1.019, 7.015, 23.069], [1.991, 8.02, 23.058], [-5.016, 9.029, 23.074]]}}, {"contact_face": "(0001)", "contact_strains_percent": [5.9, 1.9], "area_angstrom2": 80.4, "formula": "As45B72Ga42Ta45", "electron_barrier_eV": 0.21, "hole_barrier_eV": 1.02, "interface_energy_J_per_m2": 1.26, "rough_electron_barriers_at_the_semiconductors_upper_and_lower_faces_from_the_field_in_its_middle_eV": [0.39, 0.02], "k_mesh": [6, 2, 1], "largest_force_eV_per_angstrom": 0.071, "relaxation_settled": true, "thickest_mixed_layer_angstrom": 0.0, "contact_atoms": 117, "contact_atoms_over_3.6_angstrom_from_the_semiconductors": 86, "structure_from_the_learned_potential": {"lattice_angstrom": [[4.01, 4.01, 0.0], [-12.029, 8.019, 0.0], [-2.036, -1.454, 39.295]], "species": ["Ta", "Ta", "Ta", "Ta", "Ta", "Ta", "Ta", "Ta", "Ta", "B", "B", "B", "B", "B", "B", "B", "B", "B", "B", "B", "B", "B", "B", "B", "B", "B", "B", "Ta", "Ta", "Ta", "Ta", "Ta", "Ta", "Ta", "Ta", "Ta", "As", "As", "As", "As", "As", "Ga", "Ga", "Ga", "Ga", "Ga", "Ga", "Ga", "As", "As", "As", "As", "As", "Ga", "Ga", "Ga", "Ga", "Ga", "As", "As", "As", "As", "As", "Ga", "Ga", "Ga", "Ga", "Ga", "As", "As", "As", "As", "As", "Ga", "Ga", "Ga", "Ga", "Ga", "As", "As", "As", "As", "As", "Ga", "Ga", "Ga", "Ga", "Ga", "As", "As", "As", "As", "As", "Ga", "Ga", "Ga", "Ga", "Ga", "As", "As", "As", "As", "As", "Ga", "Ga", "Ga", "Ga", "Ga", "As", "As", "As", "As", "As", "Ga", "Ga", "Ga", "Ga", "Ga", "As", "As", "As", "As", "As", "Ta", "Ta", "Ta", "Ta", "Ta", "Ta", "Ta", "Ta", "Ta", "B", "B", "B", "B", "B", "B", "B", "B", "B", "B", "B", "B", "B", "B", "B", "B", "B", "B", "Ta", "Ta", "Ta", "Ta", "Ta", "Ta", "Ta", "Ta", "Ta", "B", "B", "B", "B", "B", "B", "B", "B", "B", "B", "B", "B", "B", "B", "B", "B", "B", "B", "Ta", "Ta", "Ta", "Ta", "Ta", "Ta", "Ta", "Ta", "Ta", "B", "B", "B", "B", "B", "B", "B", "B", "B", "B", "B", "B", "B", "B", "B", "B", "B", "B"], "cartesian_positions_angstrom": [[-6.64, 10.148, -16.352], [0.038, 3.459, -16.348], [-9.767, 9.252, -16.346], [-7.534, 7.026, -16.342], [3.161, 4.351, -16.343], [-3.081, 2.573, -16.332], [-4.411, 7.915, -16.313], [-2.2, 5.685, -16.309], [-5.311, 4.794, -16.3], [1.38, 4.784, -14.744], [-6.197, 8.368, -14.737], [-9.329, 7.473, -14.736], [0.48, 1.668, -14.738], [-8.441, 10.583, -14.738], [-7.975, 8.835, -14.733], [-1.749, 3.897, -14.715], [-1.27, 2.134, -14.719], [-11.102, 7.918, -14.72], [1.827, 3.013, -14.717], [-0.398, 5.253, -14.708], [-7.096, 5.242, -14.705], [-4.845, 9.724, -14.704], [-0.87, 7.015, -14.691], [-5.752, 6.588, -14.689], [-3.984, 6.119, -14.678], [-3.533, 4.341, -14.665], [-2.644, 7.461, -14.664], [-7.526, 7.077, -13.241], [0.07, 3.463, -13.234], [-6.673, 10.143, -13.226], [-3.064, 2.52, -13.216], [-9.781, 9.247, -13.193], [3.174, 4.34, -13.189], [-4.421, 7.93, -13.161], [-2.185, 5.662, -13.157], [-5.337, 4.789, -13.116], [-0.715, 6.959, -11.331], [-8.41, 10.536, -11.307], [-7.41, 5.443, -11.255], [0.352, 1.733, -11.27], [-4.043, 6.177, -11.233], [-1.64, 3.518, -11.088], [-9.372, 7.316, -11.12], [1.377, 4.763, -11.104], [-6.221, 8.573, -11.076], [-2.137, 6.048, -9.601], [-5.811, 5.85, -9.487], [-9.988, 9.992, -9.454], [-1.992, 3.853, -8.616], [-9.913, 7.746, -8.654], [-6.032, 8.089, -8.615], [1.892, 4.238, -8.656], [-2.013, 7.938, -8.157], [4.001, 4.017, -7.247], [-8.013, 8.027, -7.143], [-0.011, 4.009, -7.146], [-4.102, 8.091, -6.998], [-3.934, 3.938, -6.987], [0.018, 1.989, -5.748], [-8.03, 6.08, -5.648], [-8.038, 10.047, -5.75], [0.015, 5.946, -5.642], [-4.012, 6.016, -5.675], [-6.015, 10.024, -4.253], [-2.005, 6.015, -4.253], [-6.015, 6.015, -4.253], [2.005, 2.005, -4.253], [-2.005, 2.005, -4.253], [-10.024, 8.019, -2.835], [-6.015, 4.01, -2.835], [-6.015, 8.019, -2.835], [2.005, 4.01, -2.835], [-2.005, 4.01, -2.835], [-4.01, 8.019, -1.418], [0.0, 4.01, -1.418], [-4.01, 4.01, -1.418], [-8.019, 8.019, -1.418], [0.0, 0.0, -1.418], [-8.019, 6.015, 0.0], [0.0, 6.015, 0.0], [-4.01, 6.015, 0.0], [-8.019, 10.024, 0.0], [0.0, 2.005, 0.0], [-2.005, 6.015, 1.418], [2.005, 2.005, 1.418], [-2.005, 2.005, 1.418], [-6.015, 6.015, 1.418], [-6.015, 10.024, 1.418], [-2.005, 8.019, 2.835], [2.005, 4.01, 2.835], [-2.005, 4.01, 2.835], [-6.015, 8.019, 2.835], [-10.024, 8.019, 2.835], [0.0, 4.01, 4.253], [-8.019, 8.019, 4.253], [0.0, 0.0, 4.253], [-4.01, 4.01, 4.253], [-4.01, 8.019, 4.253], [0.023, 6.009, 5.694], [-8.02, 10.03, 5.675], [-0.024, 2.01, 5.694], [-4.011, 6.008, 5.673], [-8.021, 6.014, 5.675], [-1.999, 5.998, 7.064], [1.997, 2.029, 7.067], [-6.015, 6.003, 7.081], [-6.016, 10.043, 7.083], [-2.005, 2.007, 7.163], [-6.017, 8.02, 8.476], [-2.008, 7.985, 8.501], [-10.026, 8.059, 8.504], [-2.032, 4.055, 8.573], [2.033, 3.97, 8.578], [-4.012, 8.06, 9.867], [-8.023, 7.986, 9.869], [-0.002, 4.015, 9.933], [-4.067, 4.051, 9.952], [-7.963, 11.99, 9.965], [-8.011, 6.018, 11.331], [0.205, 6.067, 11.38], [-7.534, 9.951, 11.376], [-0.191, 1.966, 11.382], [-4.461, 6.088, 11.379], [-5.61, 9.622, 13.324], [-6.403, 6.412, 13.326], [-7.818, 11.829, 13.331], [-4.211, 4.209, 13.335], [-2.0, 2.004, 13.343], [-8.671, 8.701, 13.376], [-3.348, 7.337, 13.381], [-1.101, 5.137, 13.403], [1.11, 2.883, 13.407], [-6.899, 8.233, 14.818], [-5.12, 7.803, 14.821], [-10.029, 7.355, 14.831], [-8.243, 6.892, 14.832], [-2.91, 5.552, 14.84], [-3.774, 9.145, 14.834], [-10.48, 9.12, 14.839], [-6.002, 4.672, 14.836], [-9.111, 10.484, 14.839], [-1.542, 6.916, 14.844], [-2.448, 3.778, 14.854], [-7.368, 10.024, 14.851], [-4.65, 6.012, 14.855], [2.456, 4.24, 14.854], [-0.672, 3.328, 14.86], [0.68, 4.691, 14.86], [-0.208, 1.566, 14.869], [0.216, 6.452, 14.87], [-5.568, 9.582, 16.446], [-6.447, 6.455, 16.448], [-8.68, 8.682, 16.459], [-3.336, 7.353, 16.463], [-4.225, 4.23, 16.463], [-7.791, 11.808, 16.46], [-1.999, 2.006, 16.465], [-1.114, 5.126, 16.475], [1.123, 2.892, 16.474], [-1.55, 6.914, 18.097], [-2.441, 3.795, 18.099], [-3.775, 9.139, 18.088], [-4.666, 6.022, 18.093], [-10.01, 7.355, 18.089], [-6.892, 8.246, 18.086], [-0.211, 1.566, 18.096], [-9.12, 10.474, 18.091], [0.678, 4.684, 18.098], [-2.898, 5.566, 18.098], [0.22, 6.456, 18.099], [-5.123, 7.793, 18.089], [-6.016, 4.674, 18.094], [-7.349, 10.017, 18.088], [-8.24, 6.899, 18.086], [2.45, 4.228, 18.096], [-10.467, 9.127, 18.092], [-0.668, 3.339, 18.099], [-3.336, 7.353, 19.724], [-4.23, 4.236, 19.722], [-5.56, 9.578, 19.714], [-6.451, 6.459, 19.718], [-7.788, 11.806, 19.713], [-8.677, 8.686, 19.714], [-2.001, 2.008, 19.717], [1.121, 2.896, 19.718], [-1.112, 5.128, 19.722], [-1.55, 6.915, 21.347], [-2.443, 3.797, 21.342], [-3.772, 9.139, 21.343], [-4.666, 6.021, 21.348], [-10.008, 7.358, 21.329], [-6.889, 8.247, 21.335], [-0.21, 1.568, 21.329], [-9.118, 10.477, 21.326], [0.677, 4.687, 21.333], [-2.9, 5.566, 21.352], [0.219, 6.46, 21.342], [-5.121, 7.791, 21.345], [-6.016, 4.673, 21.352], [-7.347, 10.02, 21.329], [-8.237, 6.9, 21.336], [2.45, 4.23, 21.33], [-10.468, 9.129, 21.33], [-0.67, 3.341, 21.335]]}, "structure_relaxed_in_r2scan": {"lattice_angstrom": [[4.01, 4.01, 0.0], [-12.029, 8.019, 0.0], [-2.042, -1.455, 39.149]], "species": ["Ta", "Ta", "Ta", "Ta", "Ta", "Ta", "Ta", "Ta", "Ta", "B", "B", "B", "B", "B", "B", "B", "B", "B", "B", "B", "B", "B", "B", "B", "B", "B", "B", "Ta", "Ta", "Ta", "Ta", "Ta", "Ta", "Ta", "Ta", "Ta", "As", "As", "As", "As", "As", "Ga", "Ga", "Ga", "Ga", "Ga", "Ga", "Ga", "As", "As", "As", "As", "As", "Ga", "Ga", "Ga", "Ga", "Ga", "As", "As", "As", "As", "As", "Ga", "Ga", "Ga", "Ga", "Ga", "As", "As", "As", "As", "As", "Ga", "Ga", "Ga", "Ga", "Ga", "As", "As", "As", "As", "As", "Ga", "Ga", "Ga", "Ga", "Ga", "As", "As", "As", "As", "As", "Ga", "Ga", "Ga", "Ga", "Ga", "As", "As", "As", "As", "As", "Ga", "Ga", "Ga", "Ga", "Ga", "As", "As", "As", "As", "As", "Ga", "Ga", "Ga", "Ga", "Ga", "As", "As", "As", "As", "As", "Ta", "Ta", "Ta", "Ta", "Ta", "Ta", "Ta", "Ta", "Ta", "B", "B", "B", "B", "B", "B", "B", "B", "B", "B", "B", "B", "B", "B", "B", "B", "B", "B", "Ta", "Ta", "Ta", "Ta", "Ta", "Ta", "Ta", "Ta", "Ta", "B", "B", "B", "B", "B", "B", "B", "B", "B", "B", "B", "B", "B", "B", "B", "B", "B", "B", "Ta", "Ta", "Ta", "Ta", "Ta", "Ta", "Ta", "Ta", "Ta", "B", "B", "B", "B", "B", "B", "B", "B", "B", "B", "B", "B", "B", "B", "B", "B", "B", "B"], "cartesian_positions_angstrom": [[-6.628, 10.143, -16.311], [0.046, 3.469, -16.304], [-9.766, 9.24, -16.302], [-7.528, 7.031, -16.296], [3.156, 4.341, -16.298], [-3.072, 2.568, -16.278], [-4.414, 7.91, -16.265], [-2.194, 5.673, -16.256], [-5.321, 4.775, -16.246], [1.377, 4.763, -14.657], [-6.205, 8.341, -14.658], [-9.334, 7.457, -14.674], [0.484, 1.666, -14.692], [-8.432, 10.576, -14.693], [-7.948, 8.843, -14.664], [-1.753, 3.884, -14.642], [-1.244, 2.144, -14.654], [-11.082, 7.924, -14.658], [1.843, 3.024, -14.655], [-0.372, 5.258, -14.638], [-7.094, 5.225, -14.628], [-4.831, 9.731, -14.646], [-0.87, 7.002, -14.628], [-5.749, 6.587, -14.607], [-3.98, 6.112, -14.607], [-3.513, 4.338, -14.596], [-2.643, 7.456, -14.594], [-7.548, 7.048, -13.191], [0.072, 3.446, -13.184], [-6.661, 10.145, -13.198], [-3.051, 2.519, -13.176], [-9.758, 9.278, -13.164], [3.216, 4.334, -13.139], [-4.42, 7.936, -13.104], [-2.169, 5.67, -13.11], [-5.315, 4.769, -13.06], [-0.703, 6.941, -11.298], [-8.409, 10.509, -11.293], [-7.304, 5.364, -11.284], [0.427, 1.696, -11.276], [-4.048, 6.172, -11.194], [-1.629, 3.506, -11.116], [-9.356, 7.342, -11.139], [1.371, 4.776, -11.115], [-6.347, 8.542, -11.117], [-2.142, 6.092, -9.592], [-5.834, 5.872, -9.46], [-9.989, 10.038, -9.427], [-1.99, 3.89, -8.628], [-9.933, 7.774, -8.65], [-6.05, 8.131, -8.628], [1.906, 4.289, -8.642], [-2.003, 7.962, -8.113], [4.012, 4.021, -7.238], [-8.024, 8.02, -7.15], [-0.012, 4.013, -7.158], [-4.131, 8.084, -7.008], [-3.895, 3.942, -6.987], [0.012, 1.997, -5.731], [-8.032, 6.073, -5.642], [-8.034, 10.043, -5.734], [0.014, 5.948, -5.635], [-4.015, 6.017, -5.666], [-6.015, 10.024, -4.253], [-2.005, 6.015, -4.253], [-6.015, 6.015, -4.253], [2.005, 2.005, -4.253], [-2.005, 2.005, -4.253], [-10.024, 8.019, -2.835], [-6.015, 4.01, -2.835], [-6.015, 8.019, -2.835], [2.005, 4.01, -2.835], [-2.005, 4.01, -2.835], [-4.01, 8.019, -1.418], [0.0, 4.01, -1.418], [-4.01, 4.01, -1.418], [-8.019, 8.019, -1.418], [0.0, 0.0, -1.418], [-8.019, 6.015, 0.0], [0.0, 6.015, 0.0], [-4.01, 6.015, 0.0], [-8.019, 10.024, 0.0], [0.0, 2.005, 0.0], [-2.005, 6.015, 1.418], [2.005, 2.005, 1.418], [-2.005, 2.005, 1.418], [-6.015, 6.015, 1.418], [-6.015, 10.024, 1.418], [-2.005, 8.019, 2.835], [2.005, 4.01, 2.835], [-2.005, 4.01, 2.835], [-6.015, 8.019, 2.835], [-10.024, 8.019, 2.835], [0.0, 4.01, 4.253], [-8.019, 8.019, 4.253], [0.0, 0.0, 4.253], [-4.01, 4.01, 4.253], [-4.01, 8.019, 4.253], [0.021, 6.006, 5.683], [-8.018, 10.025, 5.668], [-0.021, 2.016, 5.683], [-4.013, 6.016, 5.666], [-8.02, 6.016, 5.674], [-2.0, 6.005, 7.07], [1.998, 2.023, 7.074], [-6.013, 6.004, 7.1], [-6.018, 10.043, 7.1], [-2.004, 2.008, 7.168], [-6.015, 8.024, 8.494], [-1.975, 7.988, 8.508], [-10.06, 8.059, 8.51], [-2.057, 4.061, 8.556], [2.054, 3.969, 8.561], [-3.985, 8.038, 9.895], [-8.047, 8.019, 9.89], [-0.004, 4.023, 9.901], [-4.049, 4.054, 10.042], [-7.984, 12.001, 10.051], [-8.016, 6.027, 11.312], [0.205, 6.012, 11.373], [-7.49, 9.928, 11.403], [-0.199, 2.034, 11.369], [-4.525, 6.119, 11.402], [-5.593, 9.64, 13.314], [-6.424, 6.39, 13.314], [-7.811, 11.829, 13.321], [-4.207, 4.205, 13.327], [-2.0, 2.003, 13.327], [-8.706, 8.69, 13.366], [-3.319, 7.334, 13.378], [-1.111, 5.153, 13.407], [1.122, 2.863, 13.407], [-6.904, 8.231, 14.756], [-5.118, 7.798, 14.763], [-10.026, 7.346, 14.812], [-8.244, 6.893, 14.807], [-2.92, 5.547, 14.818], [-3.774, 9.137, 14.807], [-10.486, 9.106, 14.822], [-6.002, 4.672, 14.815], [-9.1, 10.487, 14.811], [-1.527, 6.928, 14.826], [-2.446, 3.777, 14.816], [-7.378, 10.016, 14.817], [-4.64, 6.016, 14.822], [2.458, 4.24, 14.813], [-0.668, 3.325, 14.815], [0.68, 4.69, 14.817], [-0.206, 1.566, 14.841], [0.217, 6.448, 14.846], [-5.581, 9.57, 16.438], [-6.432, 6.467, 16.442], [-8.683, 8.672, 16.448], [-3.335, 7.361, 16.462], [-4.223, 4.228, 16.458], [-7.79, 11.813, 16.454], [-1.995, 2.004, 16.448], [-1.116, 5.12, 16.462], [1.123, 2.891, 16.463], [-1.538, 6.92, 18.064], [-2.428, 3.802, 18.062], [-3.763, 9.147, 18.051], [-4.649, 6.03, 18.059], [-10.002, 7.356, 18.047], [-6.886, 8.251, 18.047], [-0.195, 1.575, 18.06], [-9.109, 10.482, 18.049], [0.687, 4.696, 18.061], [-2.907, 5.555, 18.059], [0.211, 6.444, 18.061], [-5.126, 7.782, 18.047], [-6.026, 4.664, 18.05], [-7.362, 10.006, 18.052], [-8.253, 6.887, 18.044], [2.442, 4.214, 18.05], [-10.479, 9.116, 18.054], [-0.675, 3.327, 18.064], [-3.336, 7.351, 19.696], [-4.234, 4.233, 19.692], [-5.552, 9.566, 19.68], [-6.446, 6.458, 19.68], [-7.79, 11.8, 19.679], [-8.679, 8.687, 19.68], [-1.996, 2.006, 19.698], [1.121, 2.9, 19.68], [-1.112, 5.127, 19.696], [-1.545, 6.919, 21.302], [-2.432, 3.806, 21.286], [-3.762, 9.139, 21.29], [-4.661, 6.021, 21.295], [-10.002, 7.361, 21.271], [-6.876, 8.249, 21.275], [-0.201, 1.575, 21.271], [-9.112, 10.477, 21.269], [0.688, 4.688, 21.283], [-2.908, 5.556, 21.3], [0.212, 6.451, 21.291], [-5.13, 7.774, 21.294], [-6.022, 4.66, 21.304], [-7.351, 10.01, 21.276], [-8.239, 6.887, 21.279], [2.444, 4.219, 21.275], [-10.473, 9.118, 21.275], [-0.671, 3.336, 21.288]]}}, {"contact_face": "(0001)", "contact_strains_percent": [2.0, -4.7], "area_angstrom2": 96.5, "formula": "As54B96Ga48Ta59", "electron_barrier_eV": 0.67, "hole_barrier_eV": 0.56, "interface_energy_J_per_m2": 1.54, "rough_electron_barriers_at_the_semiconductors_upper_and_lower_faces_from_the_field_in_its_middle_eV": [0.81, 0.52], "k_mesh": [4, 4, 1], "largest_force_eV_per_angstrom": 0.092, "relaxation_settled": true, "thickest_mixed_layer_angstrom": 0.0, "contact_atoms": 155, "contact_atoms_over_3.6_angstrom_from_the_semiconductors": 127, "structure_from_the_learned_potential": {"lattice_angstrom": [[4.01, 8.019, 0.0], [-8.019, 8.019, 0.0], [3.517, 0.243, 39.834]], "species": ["B", "B", "B", "B", "B", "B", "B", "B", "B", "B", "B", "B", "B", "B", "B", "B", "B", "B", "B", "B", "B", "B", "B", "B", "Ta", "Ta", "Ta", "Ta", "Ta", "Ta", "Ta", "Ta", "Ta", "Ta", "Ta", "As", "As", "As", "As", "As", "As", "Ga", "Ga", "Ga", "Ga", "Ga", "Ga", "As", "As", "As", "As", "As", "As", "Ga", "Ga", "Ga", "Ga", "Ga", "Ga", "As", "As", "As", "As", "As", "As", "Ga", "Ga", "Ga", "Ga", "Ga", "Ga", "As", "As", "As", "As", "As", "As", "Ga", "Ga", "Ga", "Ga", "Ga", "Ga", "As", "As", "As", "As", "As", "As", "Ga", "Ga", "Ga", "Ga", "Ga", "Ga", "As", "As", "As", "As", "As", "As", "Ga", "Ga", "Ga", "Ga", "Ga", "Ga", "As", "As", "As", "As", "As", "As", "Ga", "Ga", "Ga", "Ga", "Ga", "Ga", "As", "As", "As", "As", "As", "As", "Ga", "Ga", "Ga", "Ga", "Ga", "Ga", "As", "As", "As", "As", "As", "As", "Ta", "Ta", "Ta", "Ta", "Ta", "Ta", "Ta", "Ta", "Ta", "Ta", "Ta", "Ta", "B", "B", "B", "B", "B", "B", "B", "B", "B", "B", "B", "B", "B", "B", "B", "B", "B", "B", "B", "B", "B", "B", "B", "B", "Ta", "Ta", "Ta", "Ta", "Ta", "Ta", "Ta", "Ta", "Ta", "Ta", "Ta", "Ta", "B", "B", "B", "B", "B", "B", "B", "B", "B", "B", "B", "B", "B", "B", "B", "B", "B", "B", "B", "B", "B", "B", "B", "B", "Ta", "Ta", "Ta", "Ta", "Ta", "Ta", "Ta", "Ta", "Ta", "Ta", "Ta", "Ta", "B", "B", "B", "B", "B", "B", "B", "B", "B", "B", "B", "B", "B", "B", "B", "B", "B", "B", "B", "B", "B", "B", "B", "B", "Ta", "Ta", "Ta", "Ta", "Ta", "Ta", "Ta", "Ta", "Ta", "Ta", "Ta", "Ta"], "cartesian_positions_angstrom": [[-1.635, 12.311, -15.006], [-6.079, 11.471, -14.998], [-2.629, 4.302, -14.969], [-3.088, 11.427, -14.976], [-4.629, 12.361, -14.966], [-0.067, 11.411, -14.957], [-1.056, 3.425, -14.956], [-0.943, 1.642, -14.95], [0.386, 4.343, -14.947], [-2.994, 9.641, -14.946], [-5.973, 9.654, -14.955], [-2.75, 6.092, -14.942], [-4.724, 14.13, -14.93], [0.039, 9.659, -14.912], [0.273, 6.104, -14.913], [-5.748, 6.099, -14.932], [1.612, 8.77, -14.898], [-1.304, 6.991, -14.899], [-1.427, 8.764, -14.893], [-4.328, 6.986, -14.904], [1.73, 6.997, -14.892], [-7.389, 8.764, -14.894], [-4.484, 8.733, -14.853], [-3.229, 15.036, -14.849], [-4.193, 5.132, -13.451], [-4.572, 10.6, -13.441], [0.527, 2.586, -13.433], [-3.158, 13.176, -13.421], [-1.181, 5.188, -13.396], [-1.546, 10.568, -13.362], [-2.488, 2.542, -13.359], [3.206, 7.885, -13.341], [-2.925, 7.876, -13.336], [0.143, 7.892, -13.323], [1.841, 5.199, -13.307], [-3.439, 9.644, -11.444], [-0.503, 1.602, -11.4], [-4.218, 14.231, -11.353], [0.008, 9.697, -11.344], [0.1, 6.154, -11.329], [-3.905, 6.302, -11.281], [-6.052, 11.038, -11.092], [-1.95, 6.078, -9.858], [-6.005, 6.246, -9.877], [1.86, 10.031, -9.721], [-1.85, 10.025, -9.707], [1.977, 6.078, -9.7], [-6.007, 11.906, -8.695], [-6.056, 8.33, -8.682], [-1.973, 12.142, -8.57], [-2.018, 4.063, -8.483], [-1.965, 8.01, -8.372], [1.988, 8.054, -8.335], [-4.003, 11.992, -7.161], [-4.143, 8.028, -7.16], [0.037, 3.93, -7.143], [-7.891, 8.005, -7.11], [-4.032, 4.063, -7.049], [-0.002, 7.994, -6.948], [0.012, 1.975, -5.673], [0.016, 5.934, -5.67], [-0.004, 10.053, -5.65], [-4.021, 6.062, -5.672], [-4.016, 10.014, -5.704], [-4.015, 14.004, -5.714], [-6.015, 6.015, -4.253], [-6.015, 10.024, -4.253], [2.005, 6.015, -4.253], [-2.005, 2.005, -4.253], [-2.005, 6.015, -4.253], [-2.005, 10.024, -4.253], [-6.015, 8.019, -2.835], [2.005, 4.01, -2.835], [2.005, 8.019, -2.835], [-2.005, 4.01, -2.835], [-2.005, 8.019, -2.835], [-2.005, 12.029, -2.835], [-4.01, 4.01, -1.418], [-4.01, 8.019, -1.418], [-4.01, 12.029, -1.418], [0.0, 0.0, -1.418], [0.0, 4.01, -1.418], [0.0, 8.019, -1.418], [-4.01, 6.015, 0.0], [-4.01, 10.024, 0.0], [-4.01, 14.034, 0.0], [0.0, 2.005, 0.0], [0.0, 6.015, 0.0], [0.0, 10.024, 0.0], [-2.005, 2.005, 1.418], [-2.005, 6.015, 1.418], [-2.005, 10.024, 1.418], [-6.015, 6.015, 1.418], [-6.015, 10.024, 1.418], [2.005, 6.015, 1.418], [-2.005, 4.01, 2.835], [-2.005, 8.019, 2.835], [-2.005, 12.029, 2.835], [-6.015, 8.019, 2.835], [2.005, 4.01, 2.835], [2.005, 8.019, 2.835], [0.0, 0.0, 4.253], [0.0, 4.01, 4.253], [0.0, 8.019, 4.253], [-4.01, 4.01, 4.253], [-4.01, 8.019, 4.253], [-4.01, 12.029, 4.253], [-0.05, 2.039, 5.671], [0.027, 5.994, 5.666], [-0.052, 10.039, 5.694], [-4.057, 6.007, 5.696], [-3.997, 10.02, 5.666], [-4.003, 14.016, 5.656], [-6.031, 10.158, 7.018], [-2.0, 6.02, 7.029], [2.043, 5.894, 7.091], [-2.067, 2.06, 7.109], [-2.076, 13.907, 7.173], [-2.047, 10.093, 7.181], [-6.218, 8.075, 8.347], [1.965, 8.017, 8.395], [-2.011, 7.957, 8.487], [-5.548, 11.985, 8.556], [-1.966, 4.119, 8.598], [-1.546, 11.992, 8.628], [0.302, 4.061, 9.461], [-4.202, 7.875, 9.554], [3.883, 8.129, 9.862], [0.054, 8.014, 9.865], [-2.647, 11.914, 10.838], [-2.546, 4.395, 11.018], [0.476, 5.982, 11.21], [-4.288, 14.122, 11.213], [-0.21, 2.181, 11.213], [-4.852, 6.145, 11.258], [0.183, 10.039, 11.257], [-3.63, 9.291, 11.392], [-2.645, 13.46, 13.186], [-2.012, 2.744, 13.185], [3.71, 8.112, 13.184], [0.613, 8.121, 13.225], [2.299, 5.453, 13.237], [-5.29, 8.107, 13.255], [-4.028, 10.853, 13.319], [-2.334, 8.12, 13.327], [-0.743, 5.434, 13.33], [-1.031, 10.813, 13.334], [1.033, 2.788, 13.335], [-3.625, 5.427, 13.351], [2.227, 7.233, 14.783], [2.112, 8.996, 14.787], [-6.794, 7.229, 14.802], [-4.237, 14.368, 14.803], [-6.905, 9.006, 14.808], [-0.449, 1.869, 14.815], [0.561, 9.893, 14.835], [0.772, 6.334, 14.832], [-5.243, 6.338, 14.843], [-4.123, 12.616, 14.844], [-0.565, 3.639, 14.847], [-0.891, 9.01, 14.854], [-3.905, 9.024, 14.856], [-5.458, 9.911, 14.852], [-3.785, 7.23, 14.861], [-0.772, 7.218, 14.86], [-2.461, 9.918, 14.865], [0.875, 4.561, 14.858], [-3.571, 3.642, 14.873], [-1.118, 12.587, 14.873], [-2.575, 11.715, 14.881], [-5.569, 11.71, 14.884], [-2.12, 4.517, 14.897], [-2.228, 6.334, 14.905], [0.993, 2.768, 16.488], [-5.354, 8.121, 16.48], [-3.685, 5.446, 16.516], [-2.003, 2.749, 16.501], [3.673, 8.118, 16.465], [-2.682, 13.484, 16.504], [-1.004, 10.789, 16.511], [0.677, 8.116, 16.478], [2.337, 5.465, 16.484], [-4.014, 10.803, 16.502], [-2.342, 8.128, 16.503], [-0.664, 5.437, 16.503], [-5.461, 9.907, 18.183], [-3.787, 7.235, 18.189], [-2.114, 4.554, 18.189], [-0.443, 1.879, 18.184], [-6.796, 7.239, 18.182], [-1.116, 12.579, 18.194], [0.559, 9.898, 18.189], [2.231, 7.234, 18.181], [-4.124, 12.583, 18.187], [-2.451, 9.906, 18.193], [-0.775, 7.23, 18.183], [0.894, 4.557, 18.184], [-5.579, 11.685, 18.183], [-3.91, 9.012, 18.184], [-2.232, 6.336, 18.191], [-0.561, 3.658, 18.188], [-6.916, 9.009, 18.178], [-5.244, 6.342, 18.19], [-3.57, 3.659, 18.193], [2.112, 9.002, 18.184], [-4.242, 14.362, 18.185], [-2.571, 11.685, 18.191], [-0.896, 9.006, 18.189], [0.776, 6.336, 18.186], [0.999, 2.771, 19.872], [-5.354, 8.124, 19.869], [-3.679, 5.447, 19.869], [-2.005, 2.768, 19.868], [3.673, 8.121, 19.871], [-2.679, 13.473, 19.868], [-1.004, 10.793, 19.872], [0.669, 8.117, 19.871], [2.336, 5.451, 19.868], [-4.016, 10.796, 19.869], [-2.342, 8.12, 19.877], [-0.668, 5.445, 19.869], [-5.46, 9.905, 21.556], [-3.792, 7.232, 21.552], [-2.114, 4.553, 21.553], [-0.443, 1.879, 21.561], [-6.795, 7.24, 21.562], [-1.114, 12.58, 21.552], [0.56, 9.9, 21.553], [2.23, 7.234, 21.567], [-4.122, 12.584, 21.555], [-2.453, 9.908, 21.548], [-0.774, 7.228, 21.555], [0.894, 4.556, 21.559], [-5.578, 11.685, 21.558], [-3.911, 9.012, 21.555], [-2.233, 6.331, 21.55], [-0.563, 3.657, 21.557], [-6.914, 9.007, 21.566], [-5.245, 6.341, 21.551], [-3.57, 3.662, 21.554], [2.11, 9.002, 21.562], [-4.241, 14.364, 21.559], [-2.57, 11.688, 21.55], [-0.894, 9.008, 21.553], [0.776, 6.335, 21.557], [1.0, 2.764, 23.258], [-5.342, 8.121, 23.263], [-3.682, 5.458, 23.233], [-2.008, 2.75, 23.248], [3.671, 8.123, 23.283], [-2.676, 13.489, 23.246], [-1.008, 10.787, 23.227], [0.657, 8.117, 23.26], [2.342, 5.455, 23.254], [-4.014, 10.8, 23.231], [-2.342, 8.117, 23.218], [-0.669, 5.442, 23.238]]}, "structure_relaxed_in_r2scan": {"lattice_angstrom": [[4.01, 8.019, 0.0], [-8.019, 8.019, 0.0], [3.499, 0.246, 39.825]], "species": ["B", "B", "B", "B", "B", "B", "B", "B", "B", "B", "B", "B", "B", "B", "B", "B", "B", "B", "B", "B", "B", "B", "B", "B", "Ta", "Ta", "Ta", "Ta", "Ta", "Ta", "Ta", "Ta", "Ta", "Ta", "Ta", "As", "As", "As", "As", "As", "As", "Ga", "Ga", "Ga", "Ga", "Ga", "Ga", "As", "As", "As", "As", "As", "As", "Ga", "Ga", "Ga", "Ga", "Ga", "Ga", "As", "As", "As", "As", "As", "As", "Ga", "Ga", "Ga", "Ga", "Ga", "Ga", "As", "As", "As", "As", "As", "As", "Ga", "Ga", "Ga", "Ga", "Ga", "Ga", "As", "As", "As", "As", "As", "As", "Ga", "Ga", "Ga", "Ga", "Ga", "Ga", "As", "As", "As", "As", "As", "As", "Ga", "Ga", "Ga", "Ga", "Ga", "Ga", "As", "As", "As", "As", "As", "As", "Ga", "Ga", "Ga", "Ga", "Ga", "Ga", "As", "As", "As", "As", "As", "As", "Ga", "Ga", "Ga", "Ga", "Ga", "Ga", "As", "As", "As", "As", "As", "As", "Ta", "Ta", "Ta", "Ta", "Ta", "Ta", "Ta", "Ta", "Ta", "Ta", "Ta", "Ta", "B", "B", "B", "B", "B", "B", "B", "B", "B", "B", "B", "B", "B", "B", "B", "B", "B", "B", "B", "B", "B", "B", "B", "B", "Ta", "Ta", "Ta", "Ta", "Ta", "Ta", "Ta", "Ta", "Ta", "Ta", "Ta", "Ta", "B", "B", "B", "B", "B", "B", "B", "B", "B", "B", "B", "B", "B", "B", "B", "B", "B", "B", "B", "B", "B", "B", "B", "B", "Ta", "Ta", "Ta", "Ta", "Ta", "Ta", "Ta", "Ta", "Ta", "Ta", "Ta", "Ta", "B", "B", "B", "B", "B", "B", "B", "B", "B", "B", "B", "B", "B", "B", "B", "B", "B", "B", "B", "B", "B", "B", "B", "B", "Ta", "Ta", "Ta", "Ta", "Ta", "Ta", "Ta", "Ta", "Ta", "Ta", "Ta", "Ta"], "cartesian_positions_angstrom": [[-1.614, 12.316, -14.98], [-6.065, 11.487, -14.969], [-2.625, 4.304, -14.958], [-3.069, 11.433, -14.952], [-4.622, 12.367, -14.94], [-0.054, 11.418, -14.945], [-1.043, 3.436, -14.941], [-0.933, 1.648, -14.955], [0.402, 4.354, -14.925], [-2.973, 9.647, -14.939], [-5.954, 9.642, -14.936], [-2.734, 6.089, -14.944], [-4.719, 14.124, -14.928], [0.052, 9.669, -14.911], [0.289, 6.114, -14.92], [-5.731, 6.098, -14.898], [1.621, 8.78, -14.884], [-1.284, 6.986, -14.89], [-1.41, 8.77, -14.88], [-4.306, 6.979, -14.886], [1.732, 6.998, -14.883], [-7.378, 8.762, -14.884], [-4.448, 8.739, -14.851], [-3.234, 15.027, -14.847], [-4.159, 5.158, -13.413], [-4.564, 10.587, -13.428], [0.545, 2.561, -13.436], [-3.156, 13.212, -13.417], [-1.168, 5.203, -13.401], [-1.533, 10.561, -13.341], [-2.468, 2.541, -13.339], [3.234, 7.878, -13.34], [-2.938, 7.863, -13.31], [0.14, 7.909, -13.3], [1.82, 5.262, -13.235], [-3.401, 9.642, -11.45], [-0.554, 1.626, -11.424], [-4.186, 14.248, -11.338], [0.002, 9.731, -11.343], [0.06, 6.186, -11.308], [-3.962, 6.296, -11.227], [-6.045, 11.058, -11.146], [-1.979, 6.073, -9.859], [-6.015, 6.26, -9.865], [1.833, 10.055, -9.716], [-1.832, 10.04, -9.685], [1.962, 6.098, -9.736], [-6.009, 11.92, -8.733], [-6.077, 8.34, -8.648], [-1.984, 12.157, -8.541], [-2.024, 4.073, -8.456], [-1.977, 8.012, -8.361], [1.98, 8.066, -8.341], [-4.024, 11.994, -7.163], [-4.154, 8.034, -7.151], [0.049, 3.936, -7.148], [-7.911, 8.014, -7.091], [-4.04, 4.066, -7.037], [-0.007, 7.99, -6.949], [0.006, 1.987, -5.663], [0.017, 5.934, -5.664], [-0.004, 10.052, -5.648], [-4.019, 6.066, -5.662], [-4.017, 10.019, -5.695], [-4.022, 14.005, -5.706], [-6.015, 6.015, -4.253], [-6.015, 10.024, -4.253], [2.005, 6.015, -4.253], [-2.005, 2.005, -4.253], [-2.005, 6.015, -4.253], [-2.005, 10.024, -4.253], [-6.015, 8.019, -2.835], [2.005, 4.01, -2.835], [2.005, 8.019, -2.835], [-2.005, 4.01, -2.835], [-2.005, 8.019, -2.835], [-2.005, 12.029, -2.835], [-4.01, 4.01, -1.418], [-4.01, 8.019, -1.418], [-4.01, 12.029, -1.418], [0.0, 0.0, -1.418], [0.0, 4.01, -1.418], [0.0, 8.019, -1.418], [-4.01, 6.015, 0.0], [-4.01, 10.024, 0.0], [-4.01, 14.034, 0.0], [0.0, 2.005, 0.0], [0.0, 6.015, 0.0], [0.0, 10.024, 0.0], [-2.005, 2.005, 1.418], [-2.005, 6.015, 1.418], [-2.005, 10.024, 1.418], [-6.015, 6.015, 1.418], [-6.015, 10.024, 1.418], [2.005, 6.015, 1.418], [-2.005, 4.01, 2.835], [-2.005, 8.019, 2.835], [-2.005, 12.029, 2.835], [-6.015, 8.019, 2.835], [2.005, 4.01, 2.835], [2.005, 8.019, 2.835], [0.0, 0.0, 4.253], [0.0, 4.01, 4.253], [0.0, 8.019, 4.253], [-4.01, 4.01, 4.253], [-4.01, 8.019, 4.253], [-4.01, 12.029, 4.253], [-0.063, 2.038, 5.666], [0.028, 5.996, 5.653], [-0.047, 10.041, 5.694], [-4.054, 6.0, 5.7], [-3.989, 10.012, 5.658], [-4.0, 14.02, 5.645], [-6.035, 10.141, 6.988], [-1.983, 5.986, 7.026], [2.041, 5.879, 7.074], [-2.065, 2.062, 7.128], [-2.076, 13.876, 7.172], [-2.037, 10.104, 7.187], [-6.212, 8.058, 8.307], [1.964, 8.0, 8.386], [-1.981, 7.947, 8.453], [-5.474, 11.959, 8.502], [-1.904, 4.12, 8.637], [-1.53, 11.982, 8.67], [0.396, 4.005, 9.438], [-4.171, 7.855, 9.493], [3.9, 8.098, 9.847], [0.053, 7.977, 9.884], [-2.552, 11.855, 10.908], [-2.385, 4.543, 11.08], [0.496, 5.894, 11.169], [-4.297, 14.09, 11.185], [-0.197, 2.15, 11.196], [-4.849, 6.235, 11.272], [0.167, 9.997, 11.251], [-3.754, 9.307, 11.347], [-2.645, 13.488, 13.152], [-2.019, 2.732, 13.141], [3.707, 8.11, 13.158], [0.606, 8.126, 13.195], [2.299, 5.463, 13.212], [-5.29, 8.113, 13.247], [-4.036, 10.847, 13.304], [-2.337, 8.15, 13.303], [-0.724, 5.463, 13.32], [-1.013, 10.816, 13.333], [1.008, 2.782, 13.316], [-3.64, 5.435, 13.341], [2.228, 7.236, 14.787], [2.113, 8.998, 14.769], [-6.81, 7.248, 14.796], [-4.241, 14.368, 14.81], [-6.92, 9.021, 14.804], [-0.459, 1.882, 14.823], [0.561, 9.9, 14.833], [0.779, 6.335, 14.837], [-5.247, 6.346, 14.841], [-4.125, 12.618, 14.827], [-0.57, 3.65, 14.821], [-0.882, 9.012, 14.841], [-3.908, 9.041, 14.842], [-5.47, 9.928, 14.847], [-3.791, 7.237, 14.844], [-0.766, 7.217, 14.852], [-2.462, 9.93, 14.848], [0.87, 4.567, 14.847], [-3.566, 3.652, 14.861], [-1.124, 12.595, 14.863], [-2.582, 11.725, 14.858], [-5.564, 11.716, 14.866], [-2.124, 4.526, 14.869], [-2.223, 6.342, 14.889], [0.983, 2.782, 16.541], [-5.36, 8.135, 16.488], [-3.68, 5.452, 16.533], [-2.015, 2.765, 16.54], [3.674, 8.117, 16.486], [-2.678, 13.492, 16.536], [-1.014, 10.8, 16.533], [0.678, 8.12, 16.503], [2.331, 5.472, 16.539], [-4.016, 10.805, 16.545], [-2.346, 8.139, 16.498], [-0.664, 5.433, 16.546], [-5.463, 9.906, 18.186], [-3.785, 7.241, 18.186], [-2.121, 4.564, 18.192], [-0.447, 1.881, 18.198], [-6.792, 7.239, 18.184], [-1.118, 12.585, 18.194], [0.552, 9.9, 18.194], [2.232, 7.241, 18.184], [-4.122, 12.588, 18.184], [-2.452, 9.906, 18.198], [-0.779, 7.236, 18.184], [0.891, 4.561, 18.196], [-5.579, 11.691, 18.189], [-3.909, 9.017, 18.183], [-2.238, 6.35, 18.197], [-0.564, 3.666, 18.186], [-6.918, 9.014, 18.182], [-5.244, 6.352, 18.194], [-3.578, 3.669, 18.194], [2.108, 9.01, 18.184], [-4.24, 14.372, 18.199], [-2.57, 11.693, 18.185], [-0.906, 9.014, 18.189], [0.774, 6.347, 18.184], [0.996, 2.776, 19.865], [-5.355, 8.134, 19.865], [-3.675, 5.456, 19.871], [-2.016, 2.772, 19.857], [3.669, 8.13, 19.881], [-2.674, 13.478, 19.88], [-1.01, 10.8, 19.871], [0.671, 8.118, 19.874], [2.335, 5.458, 19.866], [-4.016, 10.796, 19.86], [-2.346, 8.123, 19.895], [-0.672, 5.45, 19.866], [-5.463, 9.91, 21.55], [-3.79, 7.239, 21.562], [-2.12, 4.556, 21.547], [-0.449, 1.882, 21.554], [-6.792, 7.245, 21.549], [-1.111, 12.583, 21.553], [0.552, 9.905, 21.548], [2.228, 7.238, 21.559], [-4.126, 12.585, 21.547], [-2.456, 9.911, 21.549], [-0.776, 7.231, 21.56], [0.89, 4.559, 21.556], [-5.579, 11.689, 21.553], [-3.916, 9.023, 21.564], [-2.236, 6.342, 21.547], [-0.568, 3.664, 21.547], [-6.914, 9.013, 21.566], [-5.242, 6.351, 21.543], [-3.577, 3.668, 21.55], [2.102, 9.01, 21.551], [-4.241, 14.372, 21.55], [-2.572, 11.691, 21.544], [-0.901, 9.015, 21.565], [0.775, 6.342, 21.547], [1.0, 2.763, 23.204], [-5.353, 8.131, 23.257], [-3.684, 5.466, 23.202], [-2.01, 2.758, 23.204], [3.658, 8.137, 23.26], [-2.674, 13.483, 23.172], [-1.021, 10.798, 23.198], [0.66, 8.123, 23.248], [2.335, 5.464, 23.201], [-4.025, 10.814, 23.2], [-2.342, 8.113, 23.234], [-0.673, 5.443, 23.18]]}}], "notes_on_the_results": {"notes": ["in cells 1 and 3 the two interfaces together are rich in the semiconductor's anions, as the search could choose among a face's endings and add atoms; a real contact with fewer to draw on could have another barrier", "at electron barriers under 0.23 eV the Fermi level is inside r²SCAN's own conduction band, whose electrons may hold the barrier up", "the search could add or remove atoms at the chemical potentials given, as if from a reservoir, and the interface energy includes what that gained; had the two crystals been their only source, with pure elements left over, the same cells would give 2.44 J/m², or less if those elements reacted in turn", "the calculated gap is 0.2 to 0.4 eV narrower than the measured one"]}, "run_times": ["structure search with the learned potential PET-MAD, 7 runs (156 to 265 atoms): 609 to 1,723 s each on 16 vCPUs (AMD EPYC, Intel Xeon).", "r²SCAN relaxation in our DFT code, 2 runs (204 to 215 atoms): 412 to 676 s each on 16 vCPUs (AMD EPYC, Intel Xeon).", "r²SCAN single point in our DFT code (215 atoms): 759 s on 60 vCPUs (Intel Xeon).", "r²SCAN single point in our DFT code, 2 runs (204 to 257 atoms): 296 to 332 s each on 60 vCPUs (AMD EPYC, Intel Xeon).", "r²SCAN relaxation in our DFT code (257 atoms): 294 s on 60 vCPUs (Intel Xeon)."]}